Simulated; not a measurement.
{"formula": "RbKNa2Te2", "space_group": "P4mm", "property": "effective masses", "method": {"name": "r²SCAN+rVV10 without spin–orbit coupling or phonons, as the bare bands' conductivity masses, averaged over each edge's carriers at 300 K", "program": "The DFT code and BoltzTraP2 26.3.1", "known_error": "In our tests against HSE06 with spin–orbit coupling, r²SCAN's mean masses were 8% off for the electrons of 12 semiconductors and 13% off for the holes of nine, which were mostly too light."}, "notes": ["A carrier's mass is the harmonic mean over directions.", "The distance to the next band is the least at one k-point, among the states within 0.1 eV of the edge.", "Spin–orbit coupling on its heavy atoms can change the masses markedly.", "Spin–orbit coupling splits a degenerate valence top, and can make the holes' density-of-states mass lighter.", "Values are capped at 50 mₑ. A heavier mass is only rough, and the interpolation's noise can make it far too light.", "The remaining notes are on the crystal's structure and ground state.", "The gap in r²SCAN+rVV10 is typically 20 to 30% too narrow, by our tests.", "With spin–orbit coupling a gap in r²SCAN+rVV10 is usually too narrow, so it needn't be nearer the real one than the gap without."], "structure": {"cell": {"a": 5.076, "c": 8.264}, "sites": [["Rb", "1a", 0, 0, 0], ["K", "1b", 0.5, 0.5, 0.3069], ["Na", "2c", 0.5, 0, 0.6535], ["Te", "1a", 0, 0, 0.4349], ["Te", "1b", 0.5, 0.5, 0.8732]], "relaxed_in": "r²SCAN+rVV10", "starting_structure": "a calculated one from the Open Quantum Materials Database"}, "values": {"electron_mass_mₑ": 0.25, "electron_masses_by_direction_mₑ": {"in the ab plane": 0.26, "along c": 0.24}, "electron_density_of_states_mass_mₑ": 0.25, "effective_density_of_conduction_states_at_300_K_per_cm3": 3.1e+18, "conduction_bottom_at": "Γ", "distance_to_the_next_conduction_band_eV": 1.06, "hole_mass_mₑ": 1.6, "hole_masses_by_direction_mₑ": {"in the ab plane": 1.1, "along c": "over 50"}, "hole_density_of_states_mass_mₑ": 5.2, "effective_density_of_valence_states_at_300_K_per_cm3": 3e+20, "valence_top_at": "Z", "distance_to_the_next_valence_band_eV": 0.0}, "ground_state": {"method": "r²SCAN+rVV10", "program": "dft", "energy_above_hull_meV_per_atom": 9, "magnetic_order": "none"}, "notes_on_the_results": {"notes": ["Holes, whose edge lies at Z: 1.08 mₑ in the ab plane and 130 along c, with a harmonic mean of 1.61. Their density-of-states mass, with all bands and valleys, is 5.22 mₑ. Two bands meet at the edge, to within 5 meV."]}, "run_times": {"this_property": ["r²SCAN+rVV10 single point with band energies, 2 runs (6 atoms, 75 k-points): 3 s (bands at 1 k-point) and 9 s (bands at 39 k-points) on 4 vCPUs (AMD EPYC).", "r²SCAN+rVV10 single point with band energies, 5 runs (6 atoms, 75 k-points): from 5 s (bands at 132 k-points) to 8 s (bands at 320 k-points) on 16 vCPUs (AMD EPYC), summing to 31 s.", "BoltzTraP2, band interpolation and Boltzmann transport (6 atoms, 6 bands, 538 irreducible k-points): 22 s on 4 vCPUs (AMD EPYC).", "Together these used 11 vCPU-minutes."]}}